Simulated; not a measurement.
{"formula": "CaAu2Sn2", "space_group": "P4/nmm", "property": "Mössbauer parameters", "of": {"nucleus": "119Sn"}, "method": {"name": "r²SCAN", "program": "dft", "known_error": "In our tests its isomer shifts missed 27 measured ones by 0.12 mm/s on average, and its splittings were typically a quarter off, and too large for tin(II)."}, "notes": ["The parameters are for atoms at rest. Velocities are for the γ ray of 23.87 keV. The splitting has the sign of eQVzz, for the excited level's tabulated quadrupole moment Q of −132 mb (Stone, IAEA, INDC(NDS)-0833, 2021). A site's number counts its element's sites in the structure's order.", "The isomer shift is against CaSnO₃ or SnO₂, from the density at the nucleus by a straight line that is fitted to the measured shifts of 27 sites. How well it ranks similar crystals hasn't been tested.", "Spin–orbit coupling is left out, which can move the gradients at and beside Au and Sn. In our tests it moved some heavy elements' by next to nothing, and Bi's in Bi₂Se₃ by over half."], "structure": {"origin_choice": 2, "cell": {"a": 4.587, "c": 11.525}, "sites": [["Ca", "2c", 0.25, 0.25, 0.2322], ["Au", "2a", 0.75, 0.25, 0], ["Au", "2c", 0.25, 0.25, 0.6404], ["Sn", "2b", 0.75, 0.25, 0.5], ["Sn", "2c", 0.25, 0.25, 0.8687]], "relaxed_in": "r²SCAN", "starting_structure": "a calculated one from the Open Quantum Materials Database"}, "values": {"sites": {"Sn1": {"isomer_shift_mm_per_s": 2.2, "quadrupole_splitting_mm_per_s": 0.69, "Vzz_1e21_V_per_m2": -8.29, "asymmetry": 0, "Vzz_axis": "along c"}, "Sn2": {"isomer_shift_mm_per_s": 1.76, "quadrupole_splitting_mm_per_s": 0.08}}, "mean_isomer_shift_mm_per_s": 1.98}, "ground_state": {"method": "r²SCAN", "program": "dft", "energy_above_hull_meV_per_atom": 38, "magnetic_order": "none"}, "notes_on_the_results": {"notes": ["At Sn2, a coarser mesh of k-points changes the quadrupole splitting by 0.04 mm/s.", "So its gradient, in 10²¹ V/m², isn't given as a value: Vzz = −0.95 along c (towards a neighbouring Au) and η = 0.", "By Löwdin's projections, Sn1's valence shell holds 1.58 s and 2.86 p electrons, of which the p orbital along the axis of Vzz holds 1.11 electrons, and the two across it 0.87 each on average; Sn2's valence shell holds 1.53 s and 3.24 p electrons, of which the p orbital along the axis of Vzz holds 1.04 electrons, and the two across it 1.10 each on average. These counts move charge from anions to cations, so they compare only between sites with like neighbours, and to about 0.03 electron. In our tests such counts followed large changes of a gradient, but not always those of about 10%. In a few test crystals an s electron was worth about +3.6 mm/s of shift, and a p electron −0.4."]}, "run_times": {"this_property": ["r²SCAN single point with electric field gradients, 2 runs (10 atoms): 14 s (768 k-points) and 25 s (1,620 k-points) on 16 vCPUs (Intel Xeon).", "r²SCAN single point (10 atoms, 384 k-points): 41 s on 4 vCPUs (Intel Xeon).", "Together these used 13 vCPU-minutes."]}}